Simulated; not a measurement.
{"formula": "Ba2Ir2Ga5", "space_group": "P4/mmm", "property": "Mössbauer parameters", "of": {"nucleus": "193Ir"}, "method": {"name": "r²SCAN", "program": "dft", "known_error": "These runs use's own PAW data, which differ from the ground state's."}, "notes": ["Spin–orbit coupling is left out, which can move the gradients at and beside Ir. In our tests it moved some heavy elements' by next to nothing, and Bi's in Bi₂Se₃ by over half."], "structure": {"cell": {"a": 4.749, "c": 10.38}, "sites": [["Ba", "1a", 0, 0, 0], ["Ba", "1b", 0, 0, 0.5], ["Ir", "2h", 0.5, 0.5, 0.2247], ["Ga", "1c", 0.5, 0.5, 0], ["Ga", "4i", 0, 0.5, 0.2555]], "relaxed_in": "r²SCAN", "starting_structure": "a calculated one from the Alexandria database"}, "values": {"sites": {"Ir": {"isomer_shift_mm_per_s": 0.41, "quadrupole_splitting_mm_per_s": 1.7, "Vzz_1e21_V_per_m2": 11.0, "asymmetry": 0, "Vzz_axis": "along c (towards a neighbouring Ga)"}}}, "ground_state": {"method": "r²SCAN", "program": "dft", "energy_above_hull_meV_per_atom": 56, "magnetic_order": "none"}, "notes_on_the_results": {"notes": ["The parameters are for atoms at rest. Velocities are for the γ ray of 73 keV. The splitting has the sign of eQVzz, for the ground level's tabulated quadrupole moment Q of +751 mb (Stone, IAEA, INDC(NDS)-0833, 2021).", "By Löwdin's projections in the DFT code, Ir's d orbitals hold 8.05 electrons, and dxy + dx²−y² − (dxz + dyz)/2 − dz² is −0.10, with z along the axis of Vzz. These counts move charge from anions to cations, so they compare only between sites with like neighbours, and to about 0.03 electron. A positive imbalance makes Vzz more positive, but uneven p orbitals, which aren't counted, often outweigh it.", "The isomer shift is against Ir metal, from the density at the nucleus by a straight line that is fitted to the measured shifts of 7 sites. So few sites make the known error itself unsure, and five of them are complex ions, which we calculated in salts of our own choice."]}, "run_times": {"this_property": ["r²SCAN single point with electric field gradients (9 atoms, 1,690 k-points): 72 s on 4 vCPUs (Intel Xeon).", "r²SCAN single point with electric field gradients on a coarser k-mesh as a check (9 atoms, 768 k-points): 36 s on 4 vCPUs (Intel Xeon).", "r²SCAN single point (9 atoms, 384 k-points): 24 s on 4 vCPUs (AMD EPYC).", "Together these used 8.8 vCPU-minutes."]}}